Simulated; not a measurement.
{"title": "First ligand exchange, on hydroxylated hexagonal La₂O₃(0001), with 10.0 OH per nm²: AlEt₃ monomer binds at O–H and loses Et as C₂H₆", "sort": "first ligand exchange", "process": "Steps of this sort occur in a precursor's half-cycle of atomic layer deposition. These molecules and this surface are one of many combinations that were calculated for comparison, and need not be a working process.", "equation": "O–H* + AlEt₃ → O–AlEt₂* + C₂H₆", "notation": "A star marks what is bound to the surface. Et is ethyl. AlEt₃ arrives as a monomer. Such compounds can form dimers or chains, and the energies leave out what it takes to part those.", "surface": "hydroxylated hexagonal La₂O₃(0001), with 10.0 OH per nm²", "molecules": ["AlEt₃, triethylaluminium", "C₂H₆, ethane"], "series": [{"series": "on several surfaces: AlEt₃ monomer binds at X–H and loses Et as C₂H₆", "what_changes": "the surface", "here": "hydroxylated hexagonal La₂O₃(0001), with 10.0 OH per nm²"}, {"series": "on hydroxylated hexagonal La₂O₃(0001), with 10.0 OH per nm²: AlL₃ binds at O–H and loses L as HL", "what_changes": "the ligand L", "here": "Et (monomer)"}, {"series": "on hydroxylated hexagonal La₂O₃(0001), with 10.0 OH per nm²: AlEt₃ monomer loses one Et after another, the first as it arrives from the gas", "what_changes": "the number of ligands already lost", "here": 0}], "method": {"slab": "The slab was cut from the bulk crystal, with 2 layers of five planes, of which the lowest is held. Water was split on it, at places that were sought with the learned potential PET-MAD and ranked in r²SCAN+rVV10. Its top layer is an oxyhydroxide, with one OH in twelve buried. Its back is bare and relaxed. The cell has r²SCAN+rVV10's own lattice constants. The ending has many forms. This is the lowest that a search found in this cell, and an adsorbate may bring about a lower one. For this record DFT relaxed all but the 45 held atoms of the slab's 108 (La₃₆H₁₂O₆₀), in a periodic cell of 11.79 by 11.79 Å at 120° (1.20 nm²) that is 30 Å high.", "dft": "Plane-wave PAW DFT in our DFT code, with a cutoff of 540 eV (around which the plane waves fade out), the Γ point alone, Gaussian smearing of 0.01 eV and a dipole correction. Each gas is one molecule in a box, at the same cutoff. Structures were converged on r²SCAN+rVV10's own forces, to 0.03 eV/Å unless a doubt says otherwise, by our optimiser, in which a learned potential only chooses the next point. Each energy is then a single point with a search for lower electronic states, magnetic ones included. The values in HSE06-D3(BJ), rev-vdW-DF2, RPBE and ωB97M-V are such single points on r²SCAN+rVV10's structures, and not those methods' own minima or saddles. RPBE has no dispersion term, so can put a state that dispersion binds, as it does a large adsorbed molecule, far too high.", "search": "Paths were searched with the potential PET-MAD (PET-MAD-S 1.6, learned from r²SCAN without spin), with D3(BJ) added. From 32 choices of reacting atoms it relaxed 224 poses with the bonds half made, tried to climb from 32 of them to saddles, and drove the bonds from 20 other starts, and found 51 paths, repeats included. The choices were of these sorts: at an OH bonded to two La, with that group's own hydrogen; at an OH bonded to three La, with that group's own hydrogen; at an OH bonded to three La, with the proton of a neighbour, an OH bonded to two La; at an OH bonded to two La, with the proton of a neighbour, an OH bonded to three La; at an OH bonded to three La, with that group's own hydrogen, from a start that also touches an OH bonded to three La. A second learned potential made 192 further searches for saddles and relaxed 200 poses of the adsorbed gas. The path that is given began as the second potential's proposal. 9 of the lowest paths were then tried in DFT. The record gives one that runs downhill from the gas if there is one, and otherwise the lowest, preferring those without side reactions. Each saddle has a negative curvature in DFT, and was followed down on both sides. A lower path, or another reaction altogether, may exist. Any barrier between the gas and the path's start wasn't searched for in DFT.", "zero_point_terms": "They are harmonic, from the vibrations of 18 atoms at and around the reacting bonds, with all the others held. Each is for r²SCAN+rVV10's own states, and needn't suit a method whose value is between others. None is given for a value whose free molecule isn't wholly among those atoms.", "warnings": "The optimiser's points go through the program's interface for dynamics, which can warn of a trajectory's energy whenever the search jumps to an unrelated structure. A real change of electronic state at a given structure shows against its single point, and is then listed as a doubt."}, "known_errors": ["This sort of step missed our check against measurements. Against 4 measured apparent activation energies, of silanes with silica's OH and of water with Al–CH₃, with zero-point terms added, r²SCAN+rVV10 was off by 0.27 eV on average (31% of their mean size), and too low in 2. On the same structures the error was 0.26 eV (30%) in HSE06-D3(BJ), 0.28 eV (33%) in rev-vdW-DF2, 0.48 eV (56%) in RPBE. Of 5 differences over 0.3 eV between those cases, r²SCAN+rVV10 had the right sign in 3, and was off by 0.45 eV (55%) on average. One reference was measured in supercritical CO₂, and one is our slope through two measured rates. No barrier of a metal precursor, or on a nitride, was checked. As a rough test of energies, one molecule's ligand exchanges in r²SCAN+rVV10 released this share of a whole cycle's measured heat, which includes the film's condensation: 72% for Al₂O₃.", "In 97 random steps of this kind, searched with one potential, a second search with twice the tries found a path more than 0.1 eV lower, or one with no barrier, in 16, where barriers averaged 0.9 eV. Three slower ones hadn't ended, and neither search can find a mechanism that wasn't among its routes.", "On our structures, mostly of non-metals, VASP's single points repeated 133 of r²SCAN+rVV10's barriers to 0.008 eV on average (1% of their mean size), and 159 reaction energies to 0.012 eV (1%). A finer k-mesh moved such values by under 0.01 eV on average (under 1%), and by 0.17 eV at most.", "Energies are electronic ones, extrapolated to no smearing, with no zero-point, thermal or entropy terms and no spin–orbit coupling. They hold for this slab and coverage, and the slab's size wasn't varied for this case."], "reacting_bonds": {"site_and_mechanism": "at an OH bonded to two La, with that group's own hydrogen", "bonds_to_form": ["H104–C111", "Al109–O101"], "bonds_to_break": ["O101–H104", "Al109–C111"]}, "outcome": "One saddle was found on the path.", "values": [{"quantity": "barrier", "definition": "The energy of the saddle less that of the adsorbed complex. The path itself starts 0.35 eV above the latter, and no barrier between those two was calculated.", "eV": {"r²SCAN+rVV10": 0.55, "HSE06-D3(BJ)": 0.59, "rev-vdW-DF2": 0.59, "RPBE": 0.82, "ωB97M-V": 0.65}, "agreement": "The slab's 4 methods with dispersion span 0.10 eV, or 18% of r²SCAN+rVV10's value.", "zero_point_term_to_add_eV": {"r²SCAN+rVV10": -0.06}}, {"quantity": "saddle's energy from the gas", "definition": "The energy of the saddle less that of the reactants apart. It's negative where the saddle lies below the gas's level.", "eV": {"r²SCAN+rVV10": -1.9, "HSE06-D3(BJ)": -2.06, "rev-vdW-DF2": -1.53, "RPBE": -0.01, "ωB97M-V": -1.81}, "agreement": "The slab's 4 methods with dispersion agree on the sign, and span 0.53 eV, or 28% of r²SCAN+rVV10's value."}, {"quantity": "reverse barrier", "definition": "The energy of the saddle less that of the path's end.", "eV": {"r²SCAN+rVV10": 1.9, "HSE06-D3(BJ)": 1.87, "rev-vdW-DF2": 1.91, "RPBE": 2.15, "ωB97M-V": 1.96}, "agreement": "The slab's 4 methods with dispersion span 0.09 eV, or 5% of r²SCAN+rVV10's value.", "zero_point_term_to_add_eV": {"r²SCAN+rVV10": -0.12}}, {"quantity": "adsorption energy", "definition": "The energy of the adsorbed complex less that of the reactants apart. It's negative where the gas binds, before it reacts. Only places near the reacting sites were searched.", "eV": {"r²SCAN+rVV10": -2.46, "HSE06-D3(BJ)": -2.65, "rev-vdW-DF2": -2.11, "RPBE": -0.83, "ωB97M-V": -2.46}, "agreement": "The slab's 4 methods with dispersion agree on the sign, and span 0.54 eV, or 22% of r²SCAN+rVV10's value. RPBE, without dispersion, has the same sign as r²SCAN+rVV10."}, {"quantity": "reaction energy", "definition": "The energy of the products apart less that of the reactants apart. It's negative where the step releases energy. The surface after was relaxed from this path's end, and may not be in its lowest form.", "eV": {"r²SCAN+rVV10": -3.46, "HSE06-D3(BJ)": -3.56, "rev-vdW-DF2": -3.17, "RPBE": -2.42, "ωB97M-V": -3.42}, "agreement": "The slab's 4 methods with dispersion agree on the sign, and span 0.39 eV, or 11% of r²SCAN+rVV10's value. RPBE, without dispersion, has the same sign as r²SCAN+rVV10."}, {"quantity": "reaction energy to the lowest product found", "definition": "The same equation's energy, to the lowest product of a separate search over sites and conformers, which a learned potential proposed and DFT relaxed. No path to that product was calculated. This case's series take this value. Its route or site, before it relaxed: at an OH bonded to three La, with that group's own hydrogen, from a start that also touches an OH bonded to three La. In it O86 is bonded to Al109, La81, La77 and La74; O93 is bonded to H96, Al109, La74 and La78; Al109 is bonded to O86, O93, C111 and C125. It's the lower of the two in r²SCAN+rVV10, but in RPBE the product of the plain reaction energy lies lower.", "eV": {"r²SCAN+rVV10": -3.55, "HSE06-D3(BJ)": -3.66, "rev-vdW-DF2": -3.24, "RPBE": -2.26, "ωB97M-V": -3.5}, "agreement": "The slab's 4 methods with dispersion agree on the sign, and span 0.42 eV, or 12% of r²SCAN+rVV10's value. RPBE, without dispersion, has the same sign as r²SCAN+rVV10."}, {"quantity": "reaction energy before anything leaves", "definition": "The energy of the path's end less that of the reactants apart.", "eV": {"r²SCAN+rVV10": -3.8, "HSE06-D3(BJ)": -3.93, "rev-vdW-DF2": -3.44, "RPBE": -2.16, "ωB97M-V": -3.77}, "agreement": "The slab's 4 methods with dispersion agree on the sign, and span 0.49 eV, or 13% of r²SCAN+rVV10's value. RPBE, without dispersion, has the same sign as r²SCAN+rVV10."}, {"quantity": "desorption energy of what leaves", "definition": "The energy of the products apart less that of the path's end. It includes the surface's relaxation afterwards, and no barrier to it was searched for.", "eV": {"r²SCAN+rVV10": 0.34, "HSE06-D3(BJ)": 0.38, "rev-vdW-DF2": 0.26, "RPBE": -0.26, "ωB97M-V": 0.35}, "agreement": "The slab's 4 methods with dispersion agree on the sign, and span 0.12 eV, or 35% of r²SCAN+rVV10's value. RPBE, without dispersion, has the opposite sign to r²SCAN+rVV10.", "zero_point_term_to_add_eV": {"r²SCAN+rVV10": -0.03}}], "rate_constants": {"about": "log₁₀ of rates in s⁻¹ over one saddle at one site, by harmonic transition-state theory. Each takes its method's energies, and r²SCAN+rVV10's quantum vibrations of the atoms that the zero-point terms cover, with those under 50 cm⁻¹ raised to that. The spread is that of the methods with dispersion. It isn't the whole error, since tunnelling, other paths, anharmonic motion and the other atoms' entropy are left out. None is given where a barrier is too low for the theory, or from a molecule that the method binds by under 3kT. They haven't been checked against measurements, and aren't rates of growth or etching.", "tables": [{"of": "From the adsorbed complex over the saddle. The molecule can desorb instead, so this doesn't rank gases by how readily they react.", "rates": [{"celsius": 100, "log10_per_second": {"r²SCAN+rVV10": 5.6, "HSE06-D3(BJ)": 5.0, "rev-vdW-DF2": 5.1, "RPBE": 2.0, "ωB97M-V": 4.3}, "spread_in_decades": 1.3}, {"celsius": 200, "log10_per_second": {"r²SCAN+rVV10": 7.0, "HSE06-D3(BJ)": 6.6, "rev-vdW-DF2": 6.6, "RPBE": 4.2, "ωB97M-V": 6.0}, "spread_in_decades": 1.0}, {"celsius": 300, "log10_per_second": {"r²SCAN+rVV10": 7.9, "HSE06-D3(BJ)": 7.5, "rev-vdW-DF2": 7.6, "RPBE": 5.6, "ωB97M-V": 7.0}, "spread_in_decades": 0.9}, {"celsius": 400, "log10_per_second": {"r²SCAN+rVV10": 8.5, "HSE06-D3(BJ)": 8.2, "rev-vdW-DF2": 8.3, "RPBE": 6.5, "ωB97M-V": 7.8}, "spread_in_decades": 0.7}]}, {"of": "Backwards from the path's end over the saddle. The molecule can desorb instead, so this doesn't rank gases by how readily they react.", "rates": [{"celsius": 100, "log10_per_second": {"r²SCAN+rVV10": -12.4, "HSE06-D3(BJ)": -12.1, "rev-vdW-DF2": -12.6, "RPBE": null, "ωB97M-V": -13.3}, "spread_in_decades": 1.2}, {"celsius": 200, "log10_per_second": {"r²SCAN+rVV10": -7.4, "HSE06-D3(BJ)": -7.1, "rev-vdW-DF2": -7.5, "RPBE": null, "ωB97M-V": -8.0}, "spread_in_decades": 0.9}, {"celsius": 300, "log10_per_second": {"r²SCAN+rVV10": -4.1, "HSE06-D3(BJ)": -3.9, "rev-vdW-DF2": -4.2, "RPBE": null, "ωB97M-V": -4.6}, "spread_in_decades": 0.7}, {"celsius": 400, "log10_per_second": {"r²SCAN+rVV10": -1.7, "HSE06-D3(BJ)": -1.6, "rev-vdW-DF2": -1.8, "RPBE": null, "ωB97M-V": -2.2}, "spread_in_decades": 0.6}]}]}, "states": {"about": "All of these are r²SCAN+rVV10's, unless a key names another method. An atom's number is its place in the cell, and a bonded neighbour is any atom within about 1.3 times the sum of the covalent radii, which at a saddle can be a mere contact. Energies count from the surface before the step, with any arriving gas far away. An imaginary wavenumber is from DFT's curvature along a direction that the optimiser's model gave, so its size is a lower limit. Stiff vibrations are the harmonic ones above 1300 cm⁻¹, of the atoms around the reacting bonds alone. A slab's gap and edges are those of the whole thin slab at its k-points, surface states and underside included, so they aren't the material's own. Where a molecule has no bound empty level, its LUMO is a state of its box. The dipole is the whole cell's, and is positive where its positive end is on top.", "in_order": [{"state": "the surface before the step", "is": "a minimum", "lengths_Å": {"O101–H104": 0.96}, "stiff_vibrations_per_cm": [3828], "bonded_neighbours_Å": {"O101": "H104 0.96, La80 2.48, La78 2.50", "H104": "O101 0.96"}, "bader_charges_e": {"O101": -1.28, "H104": 0.53}, "gap_eV": {"r²SCAN+rVV10": 3.76, "HSE06-D3(BJ)": 4.39}, "band_edges_from_the_vacuum_eV": {"r²SCAN+rVV10": {"highest_filled": -4.61, "lowest_empty": -0.85}, "HSE06-D3(BJ)": {"highest_filled": -5.22, "lowest_empty": -0.83}}, "dipole_e_Å": 0.69}, {"state": "the arriving gas", "is": "a molecule of AlC₆H₁₅", "lengths_Å": {"Al109–C111": 1.96}, "bonded_neighbours_Å": {"Al109": "C118 1.96, C125 1.96, C111 1.96", "C111": "H116 1.10, H115 1.10, C110 1.53, Al109 1.96"}, "bader_charges_e": {"Al109": 2.32, "C111": -0.7}, "homo_lumo_gap_eV": {"r²SCAN+rVV10": 5.07, "HSE06-D3(BJ)": 5.74}}, {"state": "the adsorbed complex", "is": "a minimum off the path, the lowest that was found with the gas whole, which may lie at another site", "energy_eV": -2.46, "lengths_Å": {"Al109–C111": 2.0, "Al109–O93": 1.85, "Al109–H96": 2.34}, "bonded_neighbours_Å": {"O93": "H96 0.98, Al109 1.85, La74 2.60, La78 2.68", "H96": "O93 0.98, La74 2.67", "Al109": "O93 1.85, C111 2.00, C125 2.01, C118 2.02", "C111": "H116 1.10, H115 1.10, C110 1.54, Al109 2.00"}, "bader_charges_e": {"O93": -1.44, "H96": 0.59, "Al109": 2.42, "C111": -0.61, "sum over the atoms from the gas": 0.0}, "gap_eV": {"r²SCAN+rVV10": 3.96, "HSE06-D3(BJ)": 4.67}, "dipole_e_Å": 0.09, "other_bonds_since_the_reactants": "La75–O101 and O93–Al109 formed"}, {"state": "the path's start", "is": "a minimum", "energy_eV": -2.1, "lengths_Å": {"H104–C111": 2.38, "Al109–O101": 1.91, "O101–H104": 0.96, "Al109–C111": 2.07}, "other_bonds_since_the_reactants": "O93–Al109 formed"}, {"state": "the saddle", "is": "a saddle", "energy_eV": -1.9, "lengths_Å": {"H104–C111": 1.65, "Al109–O101": 1.89, "O101–H104": 1.06, "Al109–C111": 2.33}, "angles_deg": {"O101–H104–C111": 156, "Al109–C111–H104": 54, "H104–O101–Al109": 74, "C111–Al109–O101": 77}, "imaginary_wavenumber_per_cm": 334, "bonded_neighbours_Å": {"O101": "H104 1.06, Al109 1.89, La80 2.51, La78 2.52", "H104": "O101 1.06, Al109 1.89", "Al109": "H104 1.89, O101 1.89, O93 1.96, C125 2.01, C118 2.03, C111 2.33", "C111": "H116 1.10, H115 1.10, C110 1.53, Al109 2.33"}, "bader_charges_e": {"O101": -1.46, "H104": 0.53, "Al109": 2.46, "C111": -0.47}, "gap_eV": {"r²SCAN+rVV10": 3.11, "HSE06-D3(BJ)": 3.8}, "dipole_e_Å": -0.04, "other_bonds_since_the_reactants": "O93–Al109 formed"}, {"state": "the path's end", "is": "a minimum", "energy_eV": -3.8, "lengths_Å": {"H104–C111": 1.09, "Al109–O101": 1.75, "O101–H104": 3.22, "Al109–C111": 3.86}, "bonded_neighbours_Å": {"O101": "Al109 1.75, La80 2.43, La78 2.48", "H104": "C111 1.09", "Al109": "O101 1.75, O93 1.85, C125 2.00, C118 2.02", "C111": "H116 1.09, H115 1.09, H104 1.09, C110 1.52"}, "bader_charges_e": {"O101": -1.54, "H104": -0.03, "Al109": 2.46, "C111": 0.05}, "gap_eV": {"r²SCAN+rVV10": 3.79, "HSE06-D3(BJ)": 4.46}, "dipole_e_Å": 0.28, "other_bonds_since_the_reactants": "O93–Al109 formed, and O65–La75 parted"}, {"state": "the surface after the step", "is": "a minimum", "lengths_Å": {"Al109–O101": 1.76}, "stiff_vibrations_per_cm": [1446, 1453, 2949, 2956, 2989, 2995], "bonded_neighbours_Å": {"O101": "Al109 1.76, La80 2.43, La78 2.47", "Al109": "O101 1.76, O93 1.85, C125 2.00, C118 2.01"}, "bader_charges_e": {"O101": -1.55, "Al109": 2.46}, "gap_eV": {"r²SCAN+rVV10": 3.76, "HSE06-D3(BJ)": 4.43}, "band_edges_from_the_vacuum_eV": {"r²SCAN+rVV10": {"highest_filled": -5.07, "lowest_empty": -1.31}, "HSE06-D3(BJ)": {"highest_filled": -5.66, "lowest_empty": -1.23}}, "dipole_e_Å": 0.23, "other_bonds_since_the_reactants": "O93–Al109 formed, and O65–La75 parted"}, {"state": "the leaving gas", "is": "a molecule of C₂H₆", "lengths_Å": {"H104–C111": 1.09}, "bonded_neighbours_Å": {"H104": "C111 1.09", "C111": "H115 1.09, H116 1.09, H104 1.09, C110 1.52"}, "bader_charges_e": {"H104": -0.02, "C111": 0.06}, "homo_lumo_gap_eV": {"r²SCAN+rVV10": 8.37, "HSE06-D3(BJ)": 8.77}}]}, "structures": {"about": "Positions in Å of the reacting groups and the atoms that hold them, with the vacuum along +z. The slab is periodic in its plane, so two bonded atoms may be printed a cell apart. The minima and saddles are r²SCAN+rVV10's.", "the path's start": "La78 0.00 11.00 15.70; La80 -2.05 7.97 15.90; O93 1.20 9.75 17.54; O101 -1.30 9.77 17.55; H104 -2.19 10.00 17.82; Al109 -0.29 9.92 19.16; C110 -2.92 11.36 19.86; C111 -2.07 10.12 20.20; H112 -3.79 11.51 20.50; H113 -2.32 12.28 19.92; H114 -3.33 11.31 18.83; H115 -2.71 9.23 20.11; H116 -1.82 10.17 21.27; C117 2.06 11.79 19.92; C118 0.55 11.72 19.65; H119 2.68 11.52 19.04; H120 2.42 12.78 20.24; H121 2.34 11.08 20.70; H122 0.05 12.00 20.59; H123 0.26 12.54 18.96; C124 1.95 7.87 19.87; C125 0.53 8.36 20.15; H126 2.01 7.36 18.91; H127 2.66 8.71 19.84; H128 2.33 7.17 20.62; H129 0.49 8.74 21.19; H130 -0.15 7.49 20.20", "the saddle": "La78 0.00 11.01 15.68; La80 -2.08 7.99 15.92; O93 1.20 9.74 17.61; O101 -1.33 9.82 17.46; H104 -1.96 9.95 18.30; Al109 -0.20 9.90 18.98; C110 -3.13 11.41 19.78; C111 -2.32 10.11 19.90; H112 -3.86 11.58 20.58; H113 -2.46 12.28 19.77; H114 -3.71 11.44 18.84; H115 -3.01 9.25 19.93; H116 -1.85 10.09 20.89; C117 1.90 11.80 20.03; C118 0.41 11.70 19.66; H119 2.57 11.57 19.19; H120 2.20 12.78 20.41; H121 2.15 11.07 20.81; H122 -0.17 11.92 20.57; H123 0.16 12.54 18.98; C124 1.77 7.81 20.01; C125 0.34 8.36 20.15; H126 1.91 7.31 19.05; H127 2.51 8.62 20.06; H128 2.04 7.09 20.79; H129 0.22 8.76 21.17; H130 -0.37 7.52 20.13", "the path's end": "La78 -0.02 11.00 15.68; La80 -2.09 8.02 15.99; O93 1.19 9.66 17.70; O101 -1.45 9.90 17.38; H104 -3.56 9.20 19.71; Al109 -0.33 9.85 18.73; C110 -4.03 11.32 19.52; C111 -3.83 10.05 20.34; H112 -4.21 12.19 20.17; H113 -3.14 11.53 18.93; H114 -4.89 11.24 18.85; H115 -4.74 9.78 20.89; H116 -3.03 10.17 21.06; C117 1.22 11.66 20.48; C118 -0.08 11.62 19.66; H119 2.11 11.49 19.86; H120 1.38 12.62 21.00; H121 1.23 10.88 21.25; H122 -0.92 11.81 20.34; H123 -0.08 12.48 18.97; C124 0.94 7.75 20.43; C125 -0.43 8.36 20.07; H126 1.43 7.30 19.56; H127 1.62 8.52 20.80; H128 0.88 6.98 21.20; H129 -0.87 8.77 20.99; H130 -1.13 7.56 19.78"}, "run_times": ["search for the step's paths with the learned potential PET-MAD and D3(BJ) (130 atoms): 7,015 s on 16 vCPUs (AMD EPYC).", "first guesses at the step's saddles with the learned potential PET-MAD and D3(BJ) (130 atoms): 523 s on 16 vCPUs (AMD EPYC).", "searches for saddles and their ends with a learned potential, and not DFT, 3 runs (130 atoms): 26 to 144 s each on one shared H100.", "turning groups about their bonds, with no energies: 3 s on 4 vCPUs (AMD EPYC).", "relaxations with a learned potential, and not DFT, 2 runs (122 to 130 atoms): 31 to 44 s each on one shared H100.", "checks of the proposed structures with the learned potential PET-MAD and D3(BJ), 2 runs (130 atoms): 61 to 420 s each on 8 vCPUs (AMD EPYC).", "r²SCAN+rVV10 relaxation in our DFT code, with the learned potential PET-MAD choosing the steps, 10 runs (108 to 130 atoms): 58 to 162 s each on 16 vCPUs (AMD EPYC, Intel Xeon).", "r²SCAN+rVV10 single point in our DFT code, with a search for lower electronic states, 13 runs (108 to 130 atoms): 65 to 220 s each on 16 vCPUs (AMD EPYC, Intel Xeon, Intel Xeon 6975P-C).", "r²SCAN+rVV10 relaxation of a molecule in our DFT code, with the learned potential PET-MAD choosing the steps, 3 runs (8 to 22 atoms): 34 to 64 s each on 8 vCPUs (AMD EPYC, Intel Xeon).", "r²SCAN+rVV10 single point of a molecule in our DFT code, with a search for lower electronic states, 3 runs (8 to 22 atoms): 23 to 52 s each on 8 vCPUs (AMD EPYC, Intel Xeon).", "r²SCAN+rVV10 search for saddles and their ends in our DFT code, with the learned potential PET-MAD choosing the steps (130 atoms): 1,612 s on 16 vCPUs (AMD EPYC).", "search for the lowest product with the learned potential PET-MAD and D3(BJ) (130 atoms): 506 s on 16 vCPUs (AMD EPYC).", "rev-vdW-DF2 single point in our DFT code, with a search for lower electronic states, 2 runs (108 to 122 atoms): 65 to 184 s each on 16 vCPUs (AMD EPYC, Intel Xeon).", "RPBE single point in our DFT code, with a search for lower electronic states, 2 runs (108 to 122 atoms): 53 to 139 s each on 16 vCPUs (AMD EPYC, Intel Xeon).", "HSE06-D3(BJ) single point in our DFT code, with a search for lower electronic states (122 atoms): 18 s on one H100.", "ωB97M-V single point in our DFT code, with a search for lower electronic states (122 atoms): 39 s on one H100.", "rev-vdW-DF2 single point of a molecule in our DFT code, with a search for lower electronic states, 2 runs (8 to 22 atoms): 23 to 24 s each on 8 vCPUs (AMD EPYC).", "RPBE single point of a molecule in our DFT code, with a search for lower electronic states, 2 runs (8 to 22 atoms): 15 to 16 s each on 8 vCPUs (AMD EPYC).", "HSE06-D3(BJ) single point of a molecule in our DFT code, with a search for lower electronic states (22 atoms): 9 s on one H200.", "ωB97M-V single point of a molecule in our DFT code, with a search for lower electronic states (22 atoms): 15 s on one H200.", "HSE06-D3(BJ) single point of a molecule in our DFT code, with a search for lower electronic states (8 atoms): 26 s on 8 vCPUs (AMD EPYC).", "ωB97M-V single point of a molecule in our DFT code, with a search for lower electronic states (8 atoms): 66 s on 8 vCPUs (AMD EPYC).", "HSE06-D3(BJ) single point in our DFT code, with a search for lower electronic states (108 atoms): 20 s on one H200.", "ωB97M-V single point in our DFT code, with a search for lower electronic states (108 atoms): 35 s on one H200.", "rev-vdW-DF2 single points on 4 structures in our DFT code, with a search for lower electronic states (130 atoms): 576 s on 16 vCPUs (Intel Xeon).", "RPBE single points on 4 structures in our DFT code, with a search for lower electronic states (130 atoms): 300 s on 16 vCPUs (Intel Xeon 6975P-C).", "HSE06-D3(BJ) single points on 4 structures in our DFT code, with a search for lower electronic states (130 atoms): 77 s on one H100.", "ωB97M-V single points on 4 structures in our DFT code, with a search for lower electronic states (130 atoms): 159 s on one H100.", "r²SCAN+rVV10 force constants by finite differences in our DFT code, 5 runs (108 to 130 atoms): 520 to 2,402 s each on 16 vCPUs (AMD EPYC, AMD EPYC 9755, Intel Xeon, Intel Xeon 6975P-C).", "r²SCAN+rVV10 force constants by finite differences in our DFT code, 2 runs (8 to 22 atoms): 185 to 1,024 s each on 8 vCPUs (AMD EPYC)."]}